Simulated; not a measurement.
{"formula": "Ti4AlSb", "space_group": "C2/m", "property": "plasma frequency and Fermi velocity", "method": {"name": "r²SCAN", "program": "The DFT code and BoltzTraP2 26.3.1", "known_error": "In our tests on 28 metals, its plasma frequencies missed the measured ones by 13% in the median and were mostly too high, most of all in the magnets Fe and FeSn, at 1.7 and 2.6 times the measured."}, "notes": ["BoltzTraP2 interpolated the bands from 3851 irreducible k-points. The sums over the Fermi surface are at 300 K, without spin–orbit coupling. The plasma frequency is Drude's, unscreened. All electrons are taken to have one mean free path λ, which isn't calculated. Correlations that make electrons heavier are left out.", "These are the figures of the magnetic order that is given, and can change much with that order."], "caution": "The crystal's structure or ground state is in some doubt; see the notes after the results.", "values": {"plasma_frequency_eV": 2.92, "rms_fermi_velocity_1e5_m_per_s": 2.88, "resistivity_times_mean_free_path_1e-16_ohm_m2": 19.3, "lowest_plasma_frequency_eV": 1.85, "highest_plasma_frequency_eV": 4.1, "resistivity_times_mean_free_path_along_best_axis_1e-16_ohm_m2": 11.1, "resistivity_times_mean_free_path_along_worst_axis_1e-16_ohm_m2": 37.9, "spin_polarisation_of_current_percent": 3}, "structure": {"cell": {"a": 9.512, "b": 3.709, "c": 6.228, "beta": 108.77}, "sites": [["Ti", "4i", 0.3315, 0, 0.6752], ["Ti", "4i", 0.3334, 0, 0.1561], ["Al", "2a", 0, 0, 0], ["Sb", "2c", 0, 0, 0.5]], "relaxed_in": "r²SCAN", "starting_structure": "a calculated one from the Alexandria database"}, "ground_state": {"method": "r²SCAN", "program": "dft", "energy_above_hull_meV_per_atom": 95, "magnetic_order": "ferromagnetic", "kind_of_order_is_decided_in_this_method": false}, "notes_on_the_results": {"notes": ["The plasma frequency is 4.10 eV at 4° from c, 2.31 along b and 1.85 at 4° from the normal to the bc plane, with a root mean square of 2.92.", "The resistivity times λ is 11.1 × 10⁻¹⁶ Ω m² at 5° from c, 25.4 along b and 37.9 at 5° from the normal to the bc plane, with a harmonic mean of 19.3.", "The mean plasma frequency is 2.09 eV for the majority spin and 2.04 eV for the minority spin, which add in squares. In these sums the two spins have 0.42 and 0.26 states per eV and atom, with root-mean-square velocities of 2.61 and 3.28 × 10⁵ m/s. With one relaxation time, the current's spin polarisation is 3%, in favour of the majority spin.", "The remaining notes are on the crystal's structure and ground state.", "The magnetic order is undecided, since the lowest states are too close to rank with confidence. DFT often gives a metal weak moments that the real one lacks, so this one's may not be real."]}, "run_times": {"this_property": ["r²SCAN single point with band energies, 11 runs (6 atoms, 972 k-points, spin-polarised): from 12 s (bands at 518 k-points) to 51 s (bands at 709 k-points) on 16 vCPUs, summing to 5.0 min.", "BoltzTraP2, band interpolation and Boltzmann transport, 3 runs (6 atoms, 12 bands): from 5 s (218 irreducible k-points) to 11 s (1,418 irreducible k-points) on 4 vCPUs (Intel Xeon), summing to 22 s.", "BoltzTraP2, band interpolation and Boltzmann transport (6 atoms, 13 bands, 3,851 irreducible k-points): 36 s on 32 vCPUs (AMD EPYC).", "Together these used 1.7 vCPU-hours."]}}